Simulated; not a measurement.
{"formula": "Fe4Al13", "space_group": "C2/m", "property": "a calculation that gave no result", "of": "the elastic constants, and the bulk, shear and Young's moduli, in HSE06", "method": {"name": "small strains in HSE06, starting from the crystal as relaxed in HSE06", "program": "dft", "in_general": "The crystal is relaxed in HSE06, with D3 dispersion if its ground state is in HSE06+D3 or has layers, chains or molecules, and strained slightly along each independent direction, in its magnetic order. Each cell's atoms are relaxed on a coarse k-mesh, and r²SCAN's change of stress on a fine one corrects for that, except in magnetic, correlated or nearly gapless insulators. The moduli are Hill's means at 0 K. The DFT code relaxes the crystal and each strained cell's atoms, and gives the stresses. Our own scripts combine them and fit the constants."}, "notes": ["Its times may leave out other runs that it had begun."], "structure": {"cell": {"a": 15.559, "b": 8.131, "c": 12.531, "beta": 107.44}, "sites": [["Fe", "4i", 0.0921, 0, 0.5165], ["Fe", "4i", 0.0959, 0, 0.8756], ["Fe", "4i", 0.4076, 0, 0.5143], ["Fe", "4i", 0.4184, 0, 0.1212], ["Fe", "8j", 0.1816, 0.2993, 0.221], ["Al", "2a", 0, 0, 0], ["Al", "4h", 0, 0.2554, 0.5], ["Al", "4i", 0.0158, 0, 0.6741], ["Al", "4i", 0.1763, 0, 0.2182], ["Al", "4i", 0.1898, 0, 0.7264], ["Al", "4i", 0.2554, 0, 0.5374], ["Al", "4i", 0.2636, 0, 0.9665], ["Al", "4i", 0.4162, 0, 0.7133], ["Al", "4i", 0.4258, 0, 0.9213], ["Al", "4i", 0.4346, 0, 0.3299], ["Al", "8j", 0.0114, 0.2292, 0.1697], ["Al", "8j", 0.1316, 0.2156, 0.3907], ["Al", "8j", 0.1385, 0.2121, 0.0238], ["Al", "8j", 0.1781, 0.2827, 0.8347], ["Al", "8j", 0.1851, 0.2868, 0.6125]], "relaxed_in": "HSE06", "starting_structure": "a calculated one from the Materials Project"}, "notes_on_the_results": {"notes": ["The electrons did not reach self-consistency."]}, "run_times": {"this_calculation": ["r²SCAN relaxation in a fixed cell for the elastic constants, 8 runs (51 atoms, 144 k-points, spin-polarised): from 21 min to 3.0 h (both of those: 7 steps) on 16 vCPUs, summing to 8.1 h.", "r²SCAN relaxation in a fixed cell for the elastic constants, with its SCF unconverged, 7 runs (51 atoms, 144 k-points, spin-polarised): from 12 min (1 step) to 67 min (2 steps) on 16 vCPUs, summing to 4.8 h.", "Together these used 207 vCPU-hours."]}}